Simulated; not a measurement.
{"formula": "YIrGa4", "space_group": "Pmma", "property": "plasma frequency and Fermi velocity", "method": {"name": "r²SCAN", "program": "The DFT code and BoltzTraP2 26.3.1", "known_error": "In our tests on 28 metals, its plasma frequencies missed the measured ones by 13% in the median and were mostly too high, most of all in the magnets Fe and FeSn, at 1.7 and 2.6 times the measured."}, "notes": ["BoltzTraP2 interpolated the bands from 168 irreducible k-points. The sums over the Fermi surface are at 300 K, without spin–orbit coupling. The plasma frequency is Drude's, unscreened. All electrons are taken to have one mean free path λ, which isn't calculated. Correlations that make electrons heavier are left out."], "values": {"plasma_frequency_eV": 2.95, "rms_fermi_velocity_1e5_m_per_s": 4.49, "resistivity_times_mean_free_path_1e-16_ohm_m2": 30.1, "lowest_plasma_frequency_eV": 2.83, "highest_plasma_frequency_eV": 3.02, "resistivity_times_mean_free_path_along_best_axis_1e-16_ohm_m2": 28.0, "resistivity_times_mean_free_path_along_worst_axis_1e-16_ohm_m2": 31.7}, "structure": {"cell": {"a": 7.71, "b": 4.065, "c": 6.842}, "sites": [["Y", "2e", 0.25, 0, 0.3685], ["Ir", "2e", 0.25, 0, 0.7965], ["Ga", "2a", 0, 0, 0], ["Ga", "2f", 0.25, 0.5, 0.0504], ["Ga", "4j", 0.0636, 0.5, 0.676]], "relaxed_in": "r²SCAN", "starting_structure": "a calculated one from the Alexandria database"}, "ground_state": {"method": "r²SCAN", "program": "dft", "energy_above_hull_meV_per_atom": 97, "magnetic_order": "none"}, "notes_on_the_results": {"notes": ["The plasma frequency is 3.02 eV along a, 3.00 along b and 2.83 along c, with a root mean square of 2.95. On their own k-mesh, these sums have 0.30 states per eV and atom at the Fermi level.", "The resistivity times λ is 28.0 × 10⁻¹⁶ Ω m² along a, 30.7 along b and 31.7 along c, with a harmonic mean of 30.1."]}, "run_times": {"this_property": ["r²SCAN single point with band energies, 3 runs (12 atoms, 224 k-points): from 6 s (bands at 75 k-points) to 11 s (bands at 320 k-points) on 16 vCPUs (AMD EPYC), summing to 24 s.", "BoltzTraP2, band interpolation and Boltzmann transport, 2 runs (12 atoms): 4 s (5 bands, 75 irreducible k-points) and 5 s (6 bands, 168 irreducible k-points) on 4 vCPUs (Intel Xeon).", "Together these used 7.0 vCPU-minutes."]}}